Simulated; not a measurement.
{"formula": "CsRbTcO4", "space_group": "P2_1/m", "property": "refractive index and optical absorption", "method": {"name": "r²SCAN by independent particles, moved to HSE06's gap, without excitons, local fields, phonons or spin–orbit coupling", "program": "dft", "known_error": "We have no test on magnets, and in our tests on 54 other crystals with direct gaps over 1.2 eV, it missed the refractive index measured below the gap by 3% on average."}, "notes": ["The onsets share the error of HSE06's gap. In our one test on a magnet of a 4d or 5d metal HSE06's gap was about 2 eV wider than the measured one, and in 44 magnetic insulators of 3d metals it missed by 0.7 eV on average.", "The remaining notes are on the crystal's structure and ground state.", "r²SCAN can choose the wrong magnetic order, or give one to a crystal that really has none."], "caution": "Some of these results are doubtful; see the notes after them.", "values": {"refractive_index_at_long_wavelengths": 1.81, "electronic_permittivity": 3.28, "refractive_index_at_589_nm": 1.8, "refractive_index_at_589_nm_by_polarisation": {"at 43° from c": 1.72, "at 51° from c": 1.8, "at 39° from a": 1.87}, "birefringence_at_long_wavelengths": 0.049, "birefringence_at_589_nm": 0.142, "abbe_number": null, "onset_of_direct_absorption_at_1_per_μm_eV": 1.85, "onset_above_band_gap_eV": 0.02, "onset_of_direct_absorption_at_10_per_μm_eV": 5.34, "direct_absorption_at_589_nm_per_μm": 0, "efficiency_of_an_ideal_solar_cell_0.5_μm_thick_by_direct_absorption_percent": 8.8}, "structure": {"cell": {"a": 5.878, "b": 6.316, "c": 8.353, "beta": 106.58}, "sites": [["Cs", "2e", 0.1492, 0.25, 0.1218], ["Rb", "2e", 0.7971, 0.25, 0.4876], ["Tc", "2e", 0.3962, 0.25, 0.7398], ["O", "2e", 0.318, 0.25, 0.516], ["O", "2e", 0.7082, 0.25, 0.8043], ["O", "4f", 0.2594, 0.0268, 0.7999]], "relaxed_in": "r²SCAN", "starting_structure": "a calculated one from the Alexandria database"}, "ground_state": {"method": "r²SCAN", "program": "dft", "energy_above_hull_meV_per_atom": 25, "magnetic_order": "antiferromagnetic", "kind_of_order_is_decided_in_this_method": false}, "notes_on_the_results": {"notes": ["Every transition is moved up by 1.41 eV, which makes the least direct gap 1.85 eV, as in HSE06. That is also its band gap, to within 0.02 eV.", "The transition across r²SCAN's least direct gap is forbidden or nearly so: its Kane energy 2|p|²/m is under 0.01 eV. No transition at that point up to 3.0 eV higher has a mean Kane energy of 1 eV.", "The polarisations' onsets lie close together: their spread, from where one reaches 1 per μm to where all do, is 0.01 eV.", "Up to 9 eV, the mean ε₂, smoothed by 0.1 eV, has 6 peaks, of which the lowest in energy and the most prominent are 0.24 at 2.9 eV, 3.2 at 5.5 eV, 3.9 at 6.2 eV and 5.4 at 8.8 eV.", "The mean index doesn't rise from 656 nm to 486, where it is 1.95 and 1.84, so it has no Abbe number.", "Sunlight (AM1.5G) offers 18.7 mA/cm² above the band gap of 1.83 eV, of which a film 500 nm thick on a mirror, with no reflection at its front, absorbs 6.3. With only the radiative loss of a perfect absorber with that gap, a film's efficiency would be 8.8%. That is as uncertain as the absorption near the edge.", "The shift exceeds the gap that it corrects, so the strength of the absorption near the edge is uncertain. Where that absorption is strong, the index is uncertain too, even at long wavelengths. In a magnet one shift for all transitions is crude, and those within an ion's own shell, which colour many such crystals, are missing.", "HSE06 can hold up moments and open a false gap in a compound of a 4d or 5d metal that is really a metal, as many ruthenates and molybdates are.", "The remaining notes are on the crystal's structure and ground state.", "The magnetic order is undecided, since the lowest states are too close to rank with confidence.", "The gap depends on the order: in r²SCAN and on the same k-points, another state, with a net moment of 1.0 μB per formula unit, has a gap that is 0.14 eV narrower.", "Without a U, the gap in r²SCAN of a compound with moments on an open d shell can be several times too narrow."]}, "run_times": {"this_property": ["HSE06 single point with band energies (28 atoms, 12 k-points, bands at 5 k-points, spin-polarised): 56 s on 32 vCPUs (Intel Xeon).", "r²SCAN single point with independent-particle optics (28 atoms, 75 k-points, 247 bands, k·p interpolation between the k-points, spin-polarised): 2.7 min on 16 vCPUs (Intel Xeon).", "r²SCAN single point with independent-particle optics (28 atoms, 75 k-points, 1 k-point for the optics, 54 empty bands, spin-polarised): 34 s on 16 vCPUs (AMD EPYC).", "Together these used 82 vCPU-minutes."]}}